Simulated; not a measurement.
{"formula": "Ba3Yb2MoO9", "space_group": "P-3m1", "property": "effective masses", "method": {"name": "r²SCAN without spin–orbit coupling or phonons, as the bare bands' conductivity masses, averaged over each edge's carriers at 300 K", "program": "The DFT code and BoltzTraP2 26.3.1"}, "notes": ["A carrier's mass is the harmonic mean over directions.", "The distance to the next band is the least at one k-point, among the states within 0.1 eV of the edge.", "The masses are averaged over magnetic domains.", "Spin–orbit coupling on its heavy atoms can change the masses markedly.", "The moments are held in their order, which a real crystal may have lost at 300 K. Another order, even of nearly the same energy, can halve or double a heavy mass.", "Values are capped at 50 mₑ. A heavier mass is only rough, and the interpolation's noise can make it far too light.", "The magnetic cell is 4 times as large as the crystal's primitive cell. That folds the bands, so the next band can be the same one, brought from another wavevector.", "The remaining notes are on the crystal's structure and ground state.", "r²SCAN binds trivalent Yb too weakly, by about 0.6 eV for each Yb atom beyond its usual error, and divalent YbCl₂ by 0.4, in our tests against measurement. It also puts Yb's filled 4f levels too high, which narrows the gap of a compound of divalent Yb or closes it.", "Beside the open 4f shell of trivalent Ce, Eu or Yb, the gap in r²SCAN usually opens at the 4f levels, and was 4 to 8 times too narrow in our tests on five oxides.", "With spin–orbit coupling a gap in r²SCAN is usually too narrow, so it needn't be nearer the real one than the gap without.", "r²SCAN can choose the wrong magnetic order, or give one to a crystal that really has none."], "caution": "Some of these results are doubtful; see the notes after them.", "values": {"electron_mass_mₑ": "over 50", "electron_masses_by_direction_mₑ": {"in the ab plane": "over 50", "along c": "over 50"}, "electron_density_of_states_mass_mₑ": 16, "effective_density_of_conduction_states_at_300_K_per_cm3": 1.6e+21, "distance_to_the_next_conduction_band_of_its_spin_eV": 0.0, "hole_mass_mₑ": 9.9, "hole_masses_by_direction_mₑ": {"in the ab plane": 8.0, "along c": 19}, "hole_density_of_states_mass_mₑ": 5.3, "effective_density_of_valence_states_at_300_K_per_cm3": 3.1e+20, "distance_to_the_next_valence_band_of_its_spin_eV": 0.0}, "structure": {"cell": {"a": 5.968, "c": 7.312}, "sites": [["Ba", "1a", 0, 0, 0], ["Ba", "2d", "1/3", "2/3", 0.3193], ["Yb", "2d", "1/3", "2/3", 0.8314], ["Mo", "1b", 0, 0, 0.5], ["O", "3e", 0.5, 0, 0], ["O", "6i", 0.1531, 0.8469, 0.6503]], "relaxed_in": "r²SCAN", "starting_structure": "a guess, made by putting other elements into another crystal's structure, and relaxing or resizing it with learned potentials"}, "ground_state": {"method": "r²SCAN", "program": "dft", "energy_above_hull_meV_per_atom": 0, "magnetic_order": "antiferromagnetic", "kind_of_order_is_decided_in_this_method": false}, "notes_on_the_results": {"notes": ["Electrons: 56 mₑ in the ab plane and 120 along c, with a harmonic mean of 67. Their density-of-states mass, with all bands and valleys, is 16.3 mₑ. At the edge's own wavevector, the next band of its spin lies 0.06 eV higher. Among the states within 0.1 eV of the edge, that vertical distance falls to zero.", "The gap of these bands, 0.83 eV, is well under HSE06's, 3.06, so their edges may be other states than the real ones, or have other shapes.", "The remaining notes are on the crystal's structure and ground state.", "The magnetic order is undecided, since the lowest states are too close to rank with confidence.", "The gap depends on the order: in r²SCAN and on the same k-points, another state, with a net moment of 2.0 μB per formula unit, has a gap that is 0.13 eV narrower.", "In its magnetic order, a distortion shifts atoms by up to 0.05 Å, which is averaged out in the structure that is given.", "The ground state's band edges weren't searched for again with spin–orbit coupling, so its gap with that may be too wide."], "on_the_method": {"known_error": "We have no test on magnets or on bands as narrow as its electrons' and holes', whose masses depend strongly on the functional, and whose real carriers often hop as small polarons."}}, "run_times": {"this_property": ["r²SCAN single point with band energies, 9 runs (60 atoms, 72 k-points, spin-polarised): from 1.8 min (bands at 10 k-points) to 15 min (bands at 141 k-points) on 16 vCPUs, summing to 76 min.", "BoltzTraP2, band interpolation and Boltzmann transport (60 atoms, 24 bands, 136 irreducible k-points): 8 s on 4 vCPUs (AMD EPYC).", "Together these used 20 vCPU-hours."]}}